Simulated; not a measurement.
{"defect": "interstitial Li", "place": "1.6 Å into the amorphous InGaZn₄O₇ from interface 2, amorphous InGaZn₄O₇ over amorphous HfO₂", "stack": "amorphous HfO₂ on amorphous InGaZn₄O₇", "series": ["an interstitial at one place by the interface (at atom O188) in a stack of amorphous HfO₂ on amorphous InGaZn₄O₇, by its element"], "model": "The clean cell has 263 atoms and is 11.0 × 11.0 Å in the plane. It repeats 14 Å of amorphous InGaZn₄O₇ and 12 Å of amorphous HfO₂, with no vacuum. The periodic stack has 14 Å of amorphous InGaZn₄O₇ and 12 Å of amorphous HfO₂, with two abrupt interfaces and no hydrogen. Both glasses were melted and quenched together, with walls to keep their cations from mixing, on the learned potential NEP89, and then annealed on the learned potential PET-MAD, while a restraint kept the layers from polarising along the normal. This one was chosen from 10 that r²SCAN relaxed, by their energies, gaps, built-in fields and odd coordinations. r²SCAN aged it by keeping whichever of 560 local disturbances lowered it, and relaxed its atoms and its period at a fixed area. It is one model of many possible local structures.", "method": "Plane-wave PAW DFT in our DFT code, with waves that fade out about a cutoff of 510 eV and end at 561, the one k-point (¼, ¼, ¼) and 0.01 eV of Gaussian smearing. The meta-GGA r²SCAN and the screened hybrid HSE06 each relaxed all the atoms, at a fixed lattice. The learned potential PET-MAD, which knows no charge, relaxed 74 starts near this site and proposed 30 forms. Rough neutral single points, and then the relaxed states' orbitals, suggested which charges could be stable with the Fermi level between about -0.3 and 4.1 eV on HSE06's scale below. No charge past ±4 was tried, nor past ±2 in a cell that differs from the clean one only by an O atom or an added H. r²SCAN relaxed the likeliest forms, and some that were built by rule, with the charge +1 or 0. In each charge that it held, it also relaxed any new form among the lowest two that another learned potential found from those forms and 32 or more distortions. That search had two rounds, whose starts and forms are counted together, repeats included. The second had more and other distortions, and handed up to twice as many forms to r²SCAN. HSE06 relaxed the lowest of them and further starts, with the charge +1 or 0. Each charge's lowest state was then solved again, in every functional, with a free spin and a search for lower electronic states. A charge counts only if it stays at the defect. Its periodic images are removed by this study's own solution of Komsa and Pasquarello's model, with a Gaussian charge and a fitted dipole between layers of calculated permittivity, lined up at the far atoms. As a check, HSE06 relaxed each state again in a cell of twice the area, without that search. A layer's band edges are calculated apart, in the same functional on a k-mesh, and lined up by the potential at its inner atoms. They are the bulk material's, and lack a thin layer's confinement, though a monolayer's are those of the lone sheet. A crystal's have r²SCAN's shift from spin–orbit coupling, which nothing else has, and a glass's lie in the tails of its bands. No energy has vibrations or temperature.", "known_errors": "Against 10 measured levels of dangling bonds at Si and SiC under SiO₂, HSE06 was 0.58 eV off on average (28% of the gap). That failed our check, as it did no better between like cases than predicting no change. On Si its +1/0 levels were on average 0.31 eV too low (28%), and its 0/−1 levels 0.13 eV too high (12%). On SiC those of a C adatom over a second-layer C, which may not be the measured centre, were 2.01 eV too high (62%). Against 46 measured levels of main-group defects in bulk crystals, placed in the middle of such stacks' channels, HSE06 gave a value for 43, and was 0.13 eV off on average (7% of the gap). That missed our marks, but beat predicting no change between like cases. Against 24 measured levels of transition metals placed likewise, HSE06 was 0.18 eV off on average (13% of the gap). That passed our check. Against 9 measured levels in insulators, which are less surely assigned, HSE06 gave a value for 7, and was 0.54 eV off on average (8% of the insulator's calculated gap), mostly too low. That missed our marks, but beat predicting no change between like cases. Against 36 measured valence offsets at insulators, HSE06 was 0.73 eV off on average (36% of their size), mostly too low. That missed our marks, but beat predicting no change between like cases. HSE06's isotropic hyperfine couplings were a median of 22% from 9 measured ones. That missed our marks, but beat predicting no change between like cases. A 4×4 k-mesh moved r²SCAN's formation energies of seven defects by up to 0.03 eV (about 1%) in a stack on Si that is 12 Å wide, and a Si vacancy's by 0.18 eV (about 5%) in one of 11 Å. The search for forms had one round unless the method says two, and it can miss a lower one, above all in a glass. After one round, a harder search put some charge over 0.1 eV lower in r²SCAN in 18 of 70 random defects, by 0.55 eV on average (19% of those formation energies) and up to 1.3. After two, a third round did so in 8 of 50 others, by 0.47 eV on average (23% of those formation energies) and up to 1.0. A state with fewer than two unpaired electrons had our DFT code's light search for lower electronic states, and its standard one lowered none of 180 such states. In 139 defects, VASP's r²SCAN levels on the same structures differed by 0.02 eV on average (0.8% of the first layer's HSE06 gap).", "notes": ["In HSE06 these atoms have left their sites in the clean stack, by up to 1.6 Å: in charge +1, Zn51. The energies and levels of such a charge include that rearrangement.", "None of the other charges that were tried gave HSE06 a deep level in that range. This cell can't show a shallow level."], "conventions": "Edges, levels and orbitals count from each functional's own valence edge of amorphous InGaZn₄O₇, where that layer comes nearest to the defect. A formation energy has the Fermi level there, and exchanges atoms with bcc Li. A solid element has its r²SCAN structure, a dense k-mesh, and no spin unless it's Cr, Mn, Fe, Co or Ni. A hybrid's energy for a metal is a doubtful zero, as the program often warned there of an unstable state, and its search lowered Co and Ni by 0.1 to 0.3 eV an atom. Atoms keep their numbers in the clean stack. The near atoms' places count from the defect's centre, with z across the layers. Each is at its periodic image nearest that, so a bond may cross the cell's edge. An IAO charge is an atom's charge in our DFT code's intrinsic atomic orbitals.", "band_edges_eV": {"HSE06": {"amorphous InGaZn₄O₇": {"valence": 0.0, "conduction": 2.47}, "amorphous HfO₂": {"valence": -0.02, "conduction": 5.53}}, "HISS": {"amorphous InGaZn₄O₇": {"valence": 0.0, "conduction": 3.4}, "amorphous HfO₂": {"valence": -0.05, "conduction": 6.3}}, "TASK": {"amorphous InGaZn₄O₇": {"valence": 0.0, "conduction": 2.25}, "amorphous HfO₂": {"valence": -0.2, "conduction": 5.11}}, "r²SCAN": {"amorphous InGaZn₄O₇": {"valence": 0.0, "conduction": 1.32}, "amorphous HfO₂": {"valence": -0.13, "conduction": 4.31}}}, "lowest held charges as the Fermi level rises through the gap of amorphous InGaZn₄O₇": {"HSE06": ["+1"], "HISS": ["+1"], "TASK": ["+1"], "r²SCAN": ["+1"]}, "charge_states": [{"charge": "+1", "formation_energy_eV": {"HSE06": -4.09, "HISS": -4.64, "r²SCAN": -3.28}, "in_HSE06": {"net_spin_moment_mu_B": 0, "atoms": [{"atom": "Li264", "bonds_angstrom": {"O188": 1.829, "O197": 1.838, "O193": 1.958, "O226": 1.994, "Zn51": 2.401}, "iao_charge": 0.69}, {"atom": "Zn30", "bonds_angstrom": {"O134": 1.908, "O231": 1.933, "O226": 1.946, "O263": 2.229}, "bond_angles_degrees": [78.7, 95.3, 96.5, 118.4, 119.9, 148.6], "iao_charge": 1.49, "iao_charge_in_the_clean_stack": 1.5}, {"atom": "O126", "bonds_angstrom": {"Ga2": 1.83, "In18": 2.065}, "bond_angles_degrees": [122.4], "iao_charge": -0.94, "iao_charge_in_the_clean_stack": -0.95}, {"atom": "Zn51", "bonds_angstrom": {"O252": 1.9, "O193": 1.92, "O110": 1.999, "O93": 2.074, "Li264": 2.401}, "iao_charge": 1.47, "iao_charge_in_the_clean_stack": 1.48}, {"atom": "O197", "bonds_angstrom": {"Li264": 1.838, "Zn58": 1.991, "In18": 2.031, "Hf148": 2.209}, "bond_angles_degrees": [79.9, 95.1, 97.6, 98.6, 116.7, 145.7], "iao_charge": -1.07, "iao_charge_in_the_clean_stack": -1.1}, {"atom": "O226", "bonds_angstrom": {"Zn38": 1.935, "Zn30": 1.946, "Li264": 1.994, "Hf148": 2.233}, "bond_angles_degrees": [76.2, 93.7, 94.8, 107.4, 120.5, 158.7], "iao_charge": -1.23, "iao_charge_in_the_clean_stack": -1.25}, {"atom": "Zn60", "bonds_angstrom": {"O208": 1.924, "O252": 1.934, "O222": 2.091, "O74": 2.209}, "bond_angles_degrees": [81.8, 100.3, 104.2, 110.1, 113.8, 132.0], "iao_charge": 1.48, "iao_charge_in_the_clean_stack": 1.48}, {"atom": "O223", "bonds_angstrom": {"Zn41": 1.932, "Zn58": 1.984, "In13": 2.099}, "bond_angles_degrees": [103.4, 105.0, 132.3], "iao_charge": -1.22, "iao_charge_in_the_clean_stack": -1.25}], "new_bonds_angstrom": {"Ga3–O67": 1.97, "Zn30–O263": 2.23, "Zn51–O93": 2.07, "Zn51–O110": 2.0, "Zn51–Li264": 2.4, "Zn59–O122": 2.25, "Zn60–O74": 2.21, "O188–Li264": 1.83, "O193–Li264": 1.96, "O197–Li264": 1.84, "O226–Li264": 1.99}, "broken_bonds_angstrom": {"Zn30–O126": 2.68, "Zn51–O197": 3.72, "Zn51–O226": 3.3, "Zn60–O223": 2.54}, "largest_move_of_a_host_atom_angstrom": {"within 5 Å": 1.63, "beyond": 0.65}, "included_correction_for_periodic_images_eV": 0.01, "near_atoms_angstrom": {"Li264": [0.0, 0.0, 0.0], "O188": [-0.96, -0.24, -1.54], "O197": [1.54, 0.02, -1.01], "O193": [-1.08, -1.11, 1.2], "O226": [-0.12, 1.98, -0.14], "Zn51": [0.06, -0.12, 2.4], "Zn42": [-2.54, -0.56, -0.22], "Hf148": [0.24, 1.32, -2.24], "O252": [1.67, 0.81, 2.01], "Zn58": [2.06, -1.85, -0.58], "Zn38": [-1.92, 2.05, 0.57], "In18": [2.53, 1.5, -0.02], "Zn61": [-0.89, -2.86, 0.31], "O93": [-1.16, 1.56, 2.48], "O90": [0.85, -3.39, -0.32], "O259": [-2.38, -2.4, -0.99], "Hf180": [-1.45, -1.71, -2.76], "O263": [1.86, 2.69, -1.77], "O223": [3.15, -1.77, 1.07], "Zn30": [0.45, 3.82, -0.45], "O110": [-0.24, -1.4, 3.9], "O126": [2.53, 3.21, 1.14], "Zn60": [3.03, -0.13, 3.01], "Zn41": [4.83, -0.99, 0.53], "O231": [-0.38, 4.81, -1.89], "O134": [0.19, 5.14, 0.9], "O208": [2.98, -1.74, 4.05], "O222": [4.98, 0.22, 2.31], "In13": [3.72, -3.25, 2.46], "O74": [3.61, 1.43, 4.46], "Ga2": [3.98, 4.31, 1.26]}}, "change of HSE06's formation energy in a cell of twice the area, eV": 0.03, "higher_forms_without_the_electronic_search": {"r²SCAN": [{"eV_higher": 0.07, "net_spin_moment_mu_B": 0, "new_bonds_angstrom": {"In18–O226": 2.45, "Zn30–O263": 2.16, "Zn51–O93": 2.08, "Zn54–O120": 2.17, "Zn58–O121": 2.14, "Zn58–Li264": 2.63, "Zn60–O74": 2.11, "O90–Li264": 2.07, "O141–Li264": 2.07, "Hf171–O202": 2.71, "Hf179–O198": 2.59, "Hf183–O197": 2.16, "O188–Li264": 2.05, "O197–Li264": 1.95}, "broken_bonds_angstrom": {"Zn51–O197": 3.61, "Zn58–O197": 3.39, "Zn60–O223": 2.88, "O119–Hf171": 3.13, "Hf147–O229": 2.86}}, {"eV_higher": 0.22, "net_spin_moment_mu_B": 0, "new_bonds_angstrom": {"Zn51–O93": 2.24, "Zn51–Li264": 2.42, "Zn58–Li264": 2.3, "Zn61–O134": 2.17, "Zn61–Li264": 2.5, "O90–Li264": 2.01, "O188–Li264": 1.84, "O193–Li264": 1.92, "O197–Li264": 1.9}, "broken_bonds_angstrom": {"Ga3–O67": 2.87, "Zn61–O193": 2.52}}]}}], "charges_tried_and_not_held": {"HSE06": {"0": "an electron lay in the stack's own empty states, wholly or in part"}, "r²SCAN": {"0": "an electron lay in the stack's own empty states, wholly or in part"}}, "agreement_of_the_functionals": {"formation_energies_of_one_sign": "1 of 1"}, "run_times": ["r²SCAN relaxation in our DFT code, 12 runs (263 to 264 atoms): 108 to 1,153 s each on 16 vCPUs (AMD EPYC, Intel Xeon).", "search of the defect's forms with the learned potential PET-MAD, 2 runs (264 atoms): 412 s each on 16 vCPUs (Intel Xeon).", "r²SCAN single point with a search for lower states in our DFT code, 2 runs (263 to 264 atoms): 173 to 177 s each on 32 vCPUs (AMD EPYC).", "r²SCAN rough single points on the proposed forms in our DFT code, 5 runs (264 atoms): 251 to 716 s each on 16 vCPUs (AMD EPYC, Intel Xeon).", "relaxations with a learned potential, and not DFT, 2 runs (264 atoms): 13 to 14 s each on one shared H100.", "r²SCAN single point with a search for lower states in our DFT code (264 atoms): 19 s on one H100.", "HSE06 relaxation in our DFT code, 2 runs (263 to 526 atoms): 42 to 44 s each on one H200.", "HSE06 single point with a search for lower states in our DFT code (263 atoms): 1,211 s on 32 vCPUs (AMD EPYC).", "HSE06 relaxation in our DFT code, 4 runs (264 to 527 atoms): 27 to 82 s each on one H100.", "HSE06 single point with a search for lower states in our DFT code (264 atoms): 68 s on one H100.", "HISS single point with a search for lower states in our DFT code (264 atoms): 86 s on one H100.", "HISS single point with a search for lower states in our DFT code (263 atoms): 1,617 s on 32 vCPUs (AMD EPYC).", "TASK single point with a search for lower states in our DFT code (264 atoms): 21 s on one H100.", "TASK single point with a search for lower states in our DFT code (263 atoms): 174 s on 32 vCPUs (AMD EPYC).", "r²SCAN relaxation in our DFT code (263 atoms): 25 s on one H100."]}